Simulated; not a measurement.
{"formula": "La4NiSn8", "space_group": "Pmm2", "property": "surface energy and work function", "of": {"face": "(1 0 0)", "terminations": ["La2NiSn4, with La2Sn4 at 2.24 Å beneath it as cut", "La2Sn4, with La2NiSn4 at 2.24 Å beneath it as cut"]}, "method": {"name": "r²SCAN on a slab", "program": "dft", "known_error": "In our r²SCAN tests, work functions were 0.2 eV too low on average and up to 0.7 (37 faces of 16 crystals), and five elements' mean surface energies within 21% of measurement; compounds' are untested."}, "notes": ["The slab has no spin, so any moment that Ni would take up at the face is left out.", "The surface stress is rough: in our test on one face of a metal, it went from 0.8 to 1.9 N/m with the mesh and the thickness.", "The cut breaks 14.7 La–Sn (3.31 to 3.51 Å), 7.3 Sn–Sn (2.91 to 3.20 Å), 2.4 La–Ni (3.53 Å) and 1.2 Ni–Sn (2.54 Å) bonds per nm², for the two new faces together.", "The slab's two sides differ, so its energy and stress are their means, and any pair of numbers is in the order of the terminations.", "The slab is bare and stoichiometric. A learned potential (PET-OMat) chose its cut and starting positions, from which r²SCAN relaxed it, with its middle held. A reconstruction may have been missed, and no other thickness was tried.", "The values leave out spin–orbit coupling."], "caution": "Some of these results are doubtful; see the notes after them.", "structure": {"cell": {"a": 4.478, "b": 4.564, "c": 17.914}, "sites": [["La", "1a", 0, 0, 0], ["La", "1b", 0, 0.5, 0.5016], ["La", "1c", 0.5, 0, 0.2097], ["La", "1d", 0.5, 0.5, 0.7117], ["Ni", "1a", 0, 0, 0.7947], ["Sn", "1a", 0, 0, 0.3578], ["Sn", "1a", 0, 0, 0.6541], ["Sn", "1b", 0, 0.5, 0.1597], ["Sn", "1b", 0, 0.5, 0.8626], ["Sn", "1c", 0.5, 0, 0.5502], ["Sn", "1c", 0.5, 0, 0.8619], ["Sn", "1d", 0.5, 0.5, 0.0541], ["Sn", "1d", 0.5, 0.5, 0.3536]], "relaxed_in": "r²SCAN", "starting_structure": "a calculated one from the Alexandria database", "slab": {"atoms": 39, "thickness_A": 13.4, "surface_cell": {"a": 4.56, "b": 17.91, "gamma": 90.0}}}, "values": {"mean_surface_energy_J_per_m2": 0.87, "work_function_eV": [3.6, 3.5], "mean_tensile_surface_stress_averaged_over_directions_N_per_m": 0.9, "outer_atoms_move_out_from_slab_middle_A": [{"La": 0.11, "Ni": -0.23, "Sn": {"least": -0.74, "greatest": 0.31}}, {"La": 0.12, "Sn": {"least": -0.78, "greatest": 0.16}}]}, "ground_state": {"method": "r²SCAN", "program": "dft", "energy_above_hull_meV_per_atom": 13, "magnetic_order": "none"}, "notes_on_the_results": {"notes": ["Relaxing forms new Sn–Sn bonds of 3.10 Å in place of severed ones.", "It moves Sn atoms by up to 1.2 Å, so the values are of a face that has rearranged, and may no longer end as it was cut.", "Another cut of this face gives 0.89 J/m², as the mean of its two sides."]}, "run_times": {"this_property": ["The learned potential PET-OMat, first guess at the structure, which DFT may not use (13 atoms): 8 s on 4 vCPUs (Intel Xeon).", "The learned potential PET-OMat, screening and relaxations of candidate slabs, 4 runs (at most 112 atoms): from 44 s (1 face) to 7.5 min (14 faces) on 16 vCPUs (AMD EPYC), summing to 10 min.", "r²SCAN relaxation in a fixed cell, 6 runs (cell with vacuum): from 33 s (13 atoms, 72 k-points, 6 steps) to 9.6 min (39 atoms, 24 k-points, 8 steps) on 16 vCPUs, summing to 25 min.", "r²SCAN single point, 9 runs: from 27 s (13 atoms, 156 k-points, cell with vacuum) to 5.0 min (39 atoms, 52 k-points, cell with vacuum) on 16 vCPUs, summing to 13 min.", "Together these used 13 vCPU-hours.", "These runs were for 6 cuts of its faces together."]}}